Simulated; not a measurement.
{"formula": "MnPSe3", "space_group": "R-3", "property": "orbital make-up of the electronic states", "method": {"name": "r²SCAN+rVV10, with Löwdin's projections of the states", "program": "our DFT code", "known_error": "In our tests on 61 crystals, our DFT code and VASP agreed within 0.05 eV on a centre and 1 point on a share nine times in ten, but another choice of orbitals often changes a share by 10 to 60% of itself, and typically moves a centre by 0.1 eV, or by 0.3 for an early metal's d and 0.7 for a metal's p."}, "notes": ["Our DFT code projects the states on free atoms' orbitals, made orthogonal by Löwdin's method, and our own script averages over energy, so counts and shares are approximate.", "A shell's centre is the mean energy of the middle 80% of its filled states, over all its element's atoms, and its marks are the means around their 10% and 90% points. Its count includes its share of the bonds, so a formally empty shell has one too.", "Energies are from the valence-band top, and states are counted down to −12 eV, or −17 for P 3p and Se 4p. A shell may have gaps between its marks, so its centre is a mean and needn't be a level. Weight in a distant band can pull a mark far out, and the centre too.", "The shares of the highest filled and the lowest empty state are means over any states that are degenerate with them. Those within 0.3 eV can differ, since a flatter band nearby can outweigh that state.", "The rest of the states lies in shells that aren't named, such as most elements' outer s, or in no orbital, as between the atoms. Most metals' empty p shells aren't projected on, so their neighbours' counts and shares take in part of that weight.", "These states are calculated without spin–orbit coupling, which would split Se 4p.", "The remaining notes are on the crystal's structure and ground state.", "Without a U, the gap in r²SCAN+rVV10 of a compound with moments on an open d shell can be several times too narrow.", "r²SCAN+rVV10 can choose the wrong magnetic order, or give one to a crystal that really has none."], "structure": {"cell": {"a": 6.354, "c": 20.071}, "sites": [["Mn", "6c", 0, 0, 0.1675], ["P", "6c", 0, 0, 0.4446], ["Se", "18f", -0.0009, 0.3351, 0.2512]], "relaxed_in": "r²SCAN+rVV10", "starting_structure": "a calculated one from the Materials Project"}, "values": {"filled_shells": {"Mn 3d": {"electrons_per_atom": 5.3, "centre_eV": -2.83, "lower_mark_eV": -3.8, "upper_mark_eV": -0.9}, "P 3p": {"electrons_per_atom": 3.0, "centre_eV": null, "lower_mark_eV": null, "upper_mark_eV": -2.7}, "Se 4p": {"electrons_per_atom": 4.5, "centre_eV": -2.88, "lower_mark_eV": -6.1, "upper_mark_eV": -0.7}}, "shares_within_0.3_eV_of_the_valence_band_top_percent": {"Se 4p": 68, "Mn 3d": 26, "P 3p": 2, "the rest": 4}, "shares_within_0.3_eV_of_the_conduction_band_bottom_percent": {"Mn 3d": 40, "Se 4p": 28, "P 3p": 12, "the rest": 20}, "shares_of_the_highest_filled_state_percent": {"Se 4p": 72, "Mn 3d": 24, "P 3p": 1, "the rest": 4}, "shares_of_the_lowest_empty_state_percent": {"Mn 3d": 36, "Se 4p": 29, "P 3p": 14, "the rest": 21}}, "ground_state": {"method": "r²SCAN+rVV10", "program": "our DFT code", "energy_above_hull_meV_per_atom": 0, "magnetic_order": "antiferromagnetic"}, "notes_on_the_results": {"notes": ["Part of P 3p lies far down, among the s bands, which pull its lower mark down to −13.5 eV, and can pull its centre too, which comes out at −6.84 eV, so neither is given as a value."]}, "run_times": {"this_property": ["Our DFT code, r²SCAN+rVV10 single point with density of states (10 atoms, 5×5×5 k-mesh, 11×11×11 k-mesh for the density of states, spin-polarised): 75 s on 16 vCPUs (AMD EPYC)."]}}